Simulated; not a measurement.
{"formula": "La2IrGe3", "space_group": "Pmm2", "property": "relaxed structure and formation energy", "method": {"name": "r²SCAN", "program": "dft", "known_error": "On alloys and other crystals with few anions or none in our tests, it missed measured formation enthalpies by 0.05 eV per atom and volumes by 1.5% on average. Its competing phases and elements may have used any of our builds. Put on one zero, their energies agreed within 0.13 meV per atom in nine of ten, but about one magnetic run in fifty ended in another state."}, "notes": ["A learned potential took the relaxation's first steps, and DFT finished it. No distortion of lower symmetry was looked for, except any that an order of spins or orbitals brings, so the crystal may be unstable against one.", "The values with spin–orbit coupling rest on a further run, with no atom moved. All the others leave it out.", "The hull is built from a list of measured and predicted phases of these elements, in the same method. Most of those were relaxed by a learned potential and then loosely by DFT, which in a few left the potential's cell as it was.", "In our tests the cohesive energies of 22 transition metals missed by 0.4 eV per atom on average, and a compound carries its elements' errors in proportion.", "The states at the Fermi level are averaged over about 0.1 eV.", "A label such as La1 counts that element's sites, in the structure's order.", "The formation energy is relative to double hcp La, fcc Ir and diamond Ge."], "structure": {"cell": {"a": 4.327, "b": 4.385, "c": 7.332}, "sites": [["La", "1a", 0, 0, 0], ["La", "1b", 0, 0.5, 0.484], ["Ir", "1c", 0.5, 0, 0.3071], ["Ge", "1c", 0.5, 0, 0.6409], ["Ge", "1d", 0.5, 0.5, 0.1618], ["Ge", "1d", 0.5, 0.5, 0.819]], "relaxed_in": "r²SCAN", "before_relaxation": {"source": "a guess, made by putting other elements into a known structure and scaling its cell", "space_group": "Pmm2", "cell": {"a": 4.098, "b": 4.501, "c": 7.534}, "sites": [["La", "1a", 0, 0, 0], ["La", "1b", 0, 0.5, 0.4863], ["Ir", "1c", 0.5, 0, 0.3209], ["Ge", "1c", 0.5, 0, 0.6562], ["Ge", "1d", 0.5, 0.5, 0.1628], ["Ge", "1d", 0.5, 0.5, 0.8245]]}}, "values": {"formation_energy_eV_per_atom": -0.893, "energy_above_hull_meV_per_atom": 44, "cohesive_energy_eV_per_atom": 5.33, "band_gap_eV": 0.0, "states_at_fermi_level_per_eV_per_atom": 0.5, "unenhanced_sommerfeld_coefficient_mJ_per_K2_per_mol_of_atoms": 1.17, "density_g_per_cm3": 8.21, "volume_Å3_per_atom": 23.19, "magnetic_order": "none", "formation_energy_with_spin_orbit_eV_per_atom": -0.891, "band_gap_with_spin_orbit_eV": 0.0, "states_at_fermi_level_with_spin_orbit_per_eV_per_atom": 0.5, "dimensions_of_bonding": 3, "is_polar": true, "nearest_neighbours_Å": {"Ir–Ge": 2.44, "Ge–Ge": 2.51, "La–Ir": 3.12, "La–Ge": 3.2}, "neighbours": {"La1": "2 Ir at 3.12 Å and 10 Ge (4 at 3.30, 4 at 3.35 and 2 at 3.41 Å)", "La2": "8 Ge (2 at 3.20, 2 at 3.27 and 4 at 3.29 Å) and 4 Ir at 3.34 Å", "Ir": "3 Ge (2 at 2.44 and 1 at 2.45 Å) and 6 La (2 at 3.12 and 4 at 3.34 Å)", "Ge1": "1 Ir at 2.45 Å, 2 Ge at 2.55 Å and 6 La (4 at 3.29 and 2 at 3.41 Å)", "Ge2": "2 Ir at 2.44 Å, 1 Ge at 2.51 Å and 6 La (2 at 3.20 and 4 at 3.30 Å)", "Ge3": "3 Ge (1 at 2.51 and 2 at 2.55 Å) and 6 La (2 at 3.27 and 4 at 3.35 Å)"}, "lowest_mixture_of_other_formulas": [{"formula": "LaIrGe2", "space_group": "Cmcm", "share_of_atoms": 0.667, "formation_energy_eV_per_atom": -0.896, "structure_is_by_analogy": true}, {"formula": "LaGe", "space_group": "Cmcm", "share_of_atoms": 0.333, "formation_energy_eV_per_atom": -0.942, "structure_is_from": "the Materials Project"}], "energy_above_that_mixture_meV_per_atom": 19}, "notes_on_the_results": {"notes": ["The crystal lies 44 meV per atom above another structure of this formula, one built by analogy with a form of La₂RhSi₃, in space group P6/mmm. That structure has a formation energy of −0.936 eV per atom and 23.0 Å³ per atom, and is listed with 12 atoms in its primitive cell. On its own mesh of k-points, that structure's gap is zero in r²SCAN.", "No lower state came from starting with parallel or opposed spins."]}, "run_times": {"relaxation_and_ground_state": ["The learned potential PET-MAD, first guess at the structure, which DFT may not use (6 atoms): 11 s on 4 vCPUs (AMD EPYC).", "r²SCAN single point, 13 runs: from 7 s (6 atoms, 216 k-points, light settings) to 37 s (12 atoms, 128 k-points, spin-polarised, light settings) on 4 vCPUs, summing to 4.4 min.", "r²SCAN relaxation (6 atoms, 280 k-points, 5 steps): 46 s on 4 vCPUs (Intel Xeon).", "r²SCAN single point with band energies (6 atoms, 336 k-points, bands at 282 k-points): 16 s on 16 vCPUs (Intel Xeon).", "r²SCAN single point with density of states (6 atoms, 128 k-points, 1,024-point k-mesh for the density of states): 75 s on 4 vCPUs (Intel Xeon).", "r²SCAN+SOC single point with density of states (6 atoms, 128 k-points, 1,024-point k-mesh for the density of states): 17 s on 16 vCPUs (AMD EPYC).", "Together these used 35 vCPU-minutes."]}}